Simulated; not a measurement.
{"formula": "Ni3PdSi4", "space_group": "P2_1/m", "property": "phonon spectrum", "method": {"name": "harmonic phonons by finite displacements in r²SCAN", "program": "The DFT code for the forces and phonopy 4.13 for the interpolation, with our own scripts for the force constants and sums", "known_error": "In our tests on crystals that r²SCAN makes metals without moments, the entropy at 298 K was typically 2% from the measured one and at worst 13% too low (13 crystals), the highest optical frequency at Γ, without any longitudinal shift, typically 4% and at worst 14% (14), and the zone's boundary wasn't tested."}, "notes": ["The force constants are from frozen waves at 10 distinct wavevectors, on a superlattice that is at least 12 Å across.", "The k-mesh stands for a supercell 46 Å across, and not the 48 or more that we aim at in a metal, to keep within our limits on one calculation's memory and time.", "The electrons are smeared by 0.15 eV, which weakens any anomaly that comes from the Fermi surface.", "The sums over the modes are given whether or not the crystal survives to each temperature, and leave out anharmonicity, thermal expansion and the electrons' part.", "The k-points can move a metal's low modes far: in our tests a denser mesh raised one by half in one metal, and made a large imaginary one real in another.", "An instability that the Fermi surface causes between the calculated wavevectors could be missed, as could a weak one to a uniform strain.", "The Debye temperature is that of a Debye spectrum with the same mean frequency, and can lie far from the usual one, which rests on the sound waves.", "The dispersion's lines are in the reciprocal axes of the conventional cell, and run from Γ up to the wave that doubles the primitive cell. A point with * is interpolated, which is least sure for the lowest branches, and can make a real mode imaginary.", "Wavevectors q are in the reciprocal axes of the conventional cell."], "values": {"has_imaginary_modes": false, "highest_frequency_cm-1": 417, "optical_frequencies_at_gamma_cm-1": [88, 106, 112, 118, 142, 146, 155, 157, 158, 163, 164, 173, 176, 180, 197, 213, 214, 218, 222, 236, 245, 254, 257, 286, 290, 292, 292, 302, 306, 306, 310, 313, 323, 326, 330, 332, 334, 347, 351, 376, 377, 383, 392, 410, 414], "frequencies_at_zone_boundary_cm-1": {"q = (0, 0, 1/2)": [52, 57, 62, 64, 85, 89, 116, 143, 148, 149, 149, 163, 164, 166, 171, 180, 195, 200, 211, 215, 218, 224, 237, 240, 256, 258, 289, 289, 289, 292, 304, 305, 308, 309, 312, 323, 329, 330, 330, 332, 348, 350, 374, 377, 389, 389, 406, 417], "q = (0, 1/2, 0)": [98, 98, 109, 109, 141, 141, 151, 151, 156, 156, 168, 168, 173, 173, 182, 182, 198, 198, 207, 207, 210, 210, 232, 232, 237, 237, 274, 274, 280, 280, 292, 292, 334, 334, 337, 337, 359, 359, 364, 364, 374, 374, 375, 375, 379, 379, 393, 393], "q = (0, 1/2, 1/2)": [99, 99, 118, 118, 130, 130, 143, 143, 158, 158, 172, 172, 179, 179, 184, 184, 198, 198, 207, 207, 210, 210, 228, 228, 241, 241, 275, 275, 279, 279, 292, 292, 332, 332, 339, 339, 360, 360, 364, 364, 374, 374, 375, 375, 384, 384, 389, 389], "q = (1/2, 0, 0)": [104, 109, 111, 118, 120, 128, 135, 137, 138, 139, 146, 147, 160, 161, 167, 172, 187, 189, 203, 207, 211, 220, 226, 226, 254, 256, 282, 290, 290, 290, 294, 302, 308, 309, 310, 325, 326, 327, 332, 332, 343, 347, 373, 379, 391, 395, 396, 406], "q = (1/2, 1/2, 1/2)": [107, 107, 112, 112, 130, 130, 137, 137, 150, 150, 165, 165, 168, 168, 178, 178, 182, 182, 202, 202, 206, 206, 212, 212, 225, 225, 268, 268, 274, 274, 281, 281, 336, 336, 346, 346, 351, 351, 368, 368, 370, 370, 373, 373, 380, 380, 382, 382], "q = (1/2, 1/2, 0)": [108, 108, 113, 113, 130, 130, 140, 140, 150, 150, 160, 160, 171, 171, 179, 179, 184, 184, 200, 200, 210, 210, 212, 212, 225, 225, 268, 268, 274, 274, 282, 282, 336, 336, 347, 347, 352, 352, 367, 367, 371, 371, 373, 373, 380, 380, 384, 384], "q = (1/2, 0, 1/2)": [108, 110, 111, 113, 118, 125, 127, 127, 142, 146, 151, 156, 160, 162, 168, 168, 185, 188, 204, 208, 211, 213, 222, 234, 254, 256, 282, 288, 289, 291, 293, 302, 306, 309, 310, 324, 325, 329, 332, 332, 345, 346, 374, 381, 387, 395, 398, 406]}, "dispersion_cm-1": {"(ζ, 0, 0)": {"ζ = 0": [0, 0, 0, 88, 106, 112, 118, 142, 146, 155, 157, 158, 163, 164, 173, 176, 180, 197, 213, 214, 218, 222, 236, 245, 254, 257, 286, 290, 292, 293, 302, 306, 306, 310, 313, 323, 326, 330, 332, 334, 347, 351, 376, 377, 383, 392, 410, 414], "ζ = 1/4*": [65, 66, 97, 101, 109, 113, 119, 137, 144, 148, 155, 159, 159, 165, 172, 178, 179, 193, 201, 203, 222, 226, 233, 240, 250, 257, 285, 288, 291, 291, 300, 304, 307, 310, 311, 324, 326, 330, 331, 332, 344, 350, 374, 379, 385, 393, 404, 410], "ζ = 1/2": [104, 109, 111, 118, 120, 128, 135, 137, 138, 139, 146, 147, 160, 161, 167, 172, 187, 189, 203, 207, 211, 220, 226, 226, 254, 256, 282, 290, 290, 290, 294, 302, 308, 309, 310, 325, 326, 327, 332, 332, 343, 347, 373, 379, 391, 395, 396, 406]}, "(0, ζ, 0)": {"ζ = 0": [0, 0, 0, 88, 106, 112, 118, 142, 146, 155, 157, 158, 163, 164, 173, 176, 180, 197, 213, 214, 218, 222, 236, 245, 254, 257, 286, 290, 292, 293, 302, 306, 306, 310, 313, 323, 326, 330, 332, 334, 347, 351, 376, 377, 383, 392, 410, 414], "ζ = 1/4*": [90, 92, 93, 101, 115, 126, 128, 133, 140, 147, 159, 165, 169, 170, 174, 188, 192, 199, 202, 214, 220, 224, 230, 234, 236, 241, 278, 280, 289, 290, 302, 304, 320, 321, 335, 336, 340, 345, 348, 354, 360, 360, 375, 377, 378, 387, 395, 401], "ζ = 1/2": [98, 98, 109, 109, 141, 141, 151, 151, 156, 156, 168, 168, 173, 173, 182, 182, 198, 198, 207, 207, 210, 210, 232, 232, 237, 237, 274, 274, 280, 280, 292, 292, 334, 334, 337, 337, 359, 359, 364, 364, 374, 374, 375, 375, 379, 379, 393, 393]}, "(0, 0, ζ)": {"ζ = 0": [0, 0, 0, 88, 106, 112, 118, 142, 146, 155, 157, 158, 163, 164, 173, 176, 180, 197, 213, 214, 218, 222, 236, 245, 254, 257, 286, 290, 292, 293, 302, 306, 306, 310, 313, 323, 326, 330, 332, 334, 347, 351, 376, 377, 383, 392, 410, 414], "ζ = 1/4*": [28, 32, 45, 76, 91, 112, 122, 141, 142, 147, 153, 162, 165, 165, 173, 180, 188, 197, 212, 214, 218, 223, 236, 243, 255, 257, 287, 290, 291, 292, 303, 305, 307, 310, 313, 323, 327, 330, 332, 333, 348, 351, 374, 378, 385, 391, 408, 416], "ζ = 1/2": [52, 57, 62, 64, 85, 89, 116, 143, 148, 149, 149, 163, 164, 166, 171, 180, 195, 200, 211, 215, 218, 224, 237, 240, 256, 258, 289, 289, 289, 292, 304, 305, 308, 309, 312, 323, 329, 330, 330, 332, 348, 350, 374, 377, 389, 389, 406, 417]}}, "density_of_states": {"bin_width_cm-1": 25, "percent_of_modes": [0, 0, 1, 3, 7, 9, 11, 7, 9, 6, 3, 9, 5, 11, 9, 9, 1]}, "mean_frequency_cm-1": 246, "mean_frequency_by_element_cm-1": {"Ni": 202, "Pd": 156, "Si": 301}, "debye_temperature_of_the_mean_frequency_K": 471, "widest_gap_cm-1": 8, "branch_groups": [{"branches": 26, "range_cm-1": [0, 257], "kinetic_energy_percent": {"Ni": 57, "Si": 22, "Pd": 21}}, {"branches": 22, "range_cm-1": [265, 417], "kinetic_energy_percent": {"Si": 83, "Ni": 14}}], "zero_point_energy_meV_per_atom": 45.7, "vibrational_free_energy_meV_per_atom": {"50 K": 46, "100 K": 44, "200 K": 32, "298 K": 11, "600 K": -94, "1000 K": -291}, "vibrational_entropy_J_per_K_mol_atoms": {"50 K": 1.2, "100 K": 5.8, "200 K": 16.3, "298 K": 24.5, "600 K": 40.8, "1000 K": 53.3}, "isochoric_heat_capacity_J_per_K_mol_atoms": {"50 K": 3.3, "100 K": 10.7, "200 K": 19.0, "298 K": 21.9, "600 K": 24.1, "1000 K": 24.6}, "isochoric_specific_heat_at_298_K_J_per_g_K": 0.445, "mean_on_site_force_constant_N_per_m": {"Ni": 160, "Pd": 180, "Si": 161}, "rms_displacement_along_one_axis_at_298_K_Å": {"Ni": 0.071, "Pd": 0.068, "Si": 0.073}, "rms_displacement_along_one_axis_at_0_K_Å": {"Ni": 0.04, "Pd": 0.034, "Si": 0.048}, "rms_displacement_by_axis_at_298_K_Å": {"Ni": {"a": 0.066, "b": 0.079, "c": 0.067}, "Pd": {"a": 0.061, "b": 0.077, "c": 0.064}, "Si": {"a": 0.073, "b": 0.072, "c": 0.074}}}, "structure": {"cell": {"a": 5.247, "b": 3.362, "c": 11.474, "beta": 90.28}, "sites": [["Ni", "2e", 0.0026, 0.25, 0.3509], ["Ni", "2e", 0.5063, 0.25, 0.4103], ["Ni", "2e", 0.5079, 0.25, 0.9006], ["Pd", "2e", 0.0063, 0.25, 0.8412], ["Si", "2e", 0.1786, 0.25, 0.5395], ["Si", "2e", 0.2023, 0.25, 0.0392], ["Si", "2e", 0.6615, 0.25, 0.2203], ["Si", "2e", 0.6766, 0.25, 0.6979]], "relaxed_in": "r²SCAN", "starting_structure": "an ordered model of a disordered alloy, made by putting other elements into a structure from the Materials Project or the Crystallography Open Database and relaxing it with the learned potential PET-OMat"}, "ground_state": {"method": "r²SCAN", "program": "dft", "energy_above_hull_meV_per_atom": 32, "magnetic_order": "none"}, "notes_on_the_results": {"notes": ["The zone's boundary is listed only where a wave doubles the cell. The softest mode there has 52% of its kinetic energy on Ni, 29% on Si and 18% on Pd, and moves the atoms mostly along b."]}, "run_times": {"this_property": ["r²SCAN single point, 177 runs: from 20 s (16 atoms, 384 k-points) to 7.8 min (64 atoms, 96 k-points) on 16 vCPUs, summing to 6.1 h.", "phonopy, phonon spectrum and thermal properties from given force constants (16 atoms): 2 s on 4 vCPUs (AMD EPYC).", "phonopy, phonon density of states from given force constants (16 atoms): 1 s on 4 vCPUs (AMD EPYC).", "phonopy, phonon dispersion from given force constants (16 atoms): 1 s on 4 vCPUs (AMD EPYC).", "Together these used 98 vCPU-hours."]}}